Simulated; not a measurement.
{"material": "amorphous Sb₂₇Si₁₂Se₆₁", "family": "selector and phase-change alloys", "design": {"base": "Se", "second": "Sb", "second_percent": 27, "third": "Si", "third_percent": 12, "fourth": null, "fourth_percent": 0}, "nominal_atomic_percent": {"Sb": 27.0, "Se": 61.0, "Si": 12.0}, "method": "One cell of this glass, which learned potentials quenched from the melt and DFT then relaxed. One cell's values scatter about the glass's. The melts were cooled under a load, which was chosen to bring six trial glasses near their measured densities. So fast a quench leaves more disorder than a real glass has, and the composition may really crystallise or unmix. VASP then calculated the cells in r²SCAN+rVV10 at one k-point, without spin. A cell counts as relaxed if no force is over 0.15 eV/Å. A learned potential proposes how the ions follow a strain or a field, and directions in which it slides are pinned. That can leave one cell's modulus a fifth too high. The moduli are Voigt's averages, an upper bound. Neighbours are counted within 0.4 Å of the sum of their covalent radii but not across four-membered rings, and their means are over the atoms. The mean bond length averages each kind of bond's median. The formation energy is from the elements' crystals and molecules, whose runs had their own cutoff and k-meshes, with no correction. The electrons' responses are plain r²SCAN's. The spectrum is of independent electrons on a finer mesh, with the empty bands raised by HSE06's shift. Tauc's line is fitted where α is 100,000 to 400,000 per cm. The index is at 1550 nm, from that spectrum alone. The index leaves out the defects' absorption, below the Tauc gap or under 0.25 eV in r²SCAN. A nearly gapless cell's index can be a fifth from the others'.", "check_against_measurements": {"summary": "Against measurements on chalcogenide films and glasses, this method's mean error, and its root-mean-square error in a change, were: density 3% low and 4% (32 cases, and 1 with no value); Young's modulus 14% low and 20% (32 cases); index 7% high and 11% (18 cases); dielectric constant κ 4% high and 24% (8 cases, and 2 with no value); Tauc gap 22% low and 29% (27 cases). Over amorphous materials of all sorts, they were 1% high and 2% for 50 bond lengths, and 1% high and 13% for 53 coordination numbers. Between like materials the Tauc gap did no better than predicting no change. There were too few cases to judge dielectric constant κ. No formation energy or thermal conductivity was compared.", "properties": {"density": {"bar": "met", "least_change_taken_as_resolved": "10%"}, "Young's modulus": {"bar": "missed, with an error in a change of 20%, against a bar of 13% and 44% for predicting no change", "least_change_taken_as_resolved": "22%"}, "refractive index": {"bar": "missed, with an error in a change of 11%, against a bar of 3.5% and 22% for predicting no change", "least_change_taken_as_resolved": "13%"}, "mean bond length": {"bar": "missed, with an error in a change of 2.7% among films, against a bar of 2% and 22% for predicting no change", "least_change_taken_as_resolved": "4%"}, "mean coordination number": {"bar": "missed, with an error in a change of 13% (15% among films), against a bar of 10% and 69% for predicting no change", "least_change_taken_as_resolved": "17%"}}, "failed": {"Tauc gap, between like materials": "an error in a change of 29%, against a bar of 9% and 24% for predicting no change"}}, "atoms_in_the_cell": {"Sb": 26, "Se": 60, "Si": 12}, "density_g_per_cm3": 4.669, "youngs_modulus_gpa": 18.706, "mean_coordination": 2.592, "mean_bond_length_angstrom": 2.52, "formation_energy_ev_per_atom": -0.271, "static_dielectric_constant": 17.56, "refractive_index": 2.907, "tauc_gap_ev": 1.508, "bulk_modulus_gpa": 15.713, "shear_modulus_gpa": 7.186, "electronic_dielectric_constant": 8.072, "hse06_gap_between_levels_at_gamma_ev": 1.487, "failures": [], "structure_from_the_learned_potential": {"cubic_cell_side_angstrom": 14.322, "positions_angstrom": {"Sb": [[8.412, 12.111, 9.428], [9.844, 12.286, 4.242], [1.475, 0.822, 7.308], [0.461, 9.457, 8.351], [7.805, 4.778, 6.43], [10.16, 9.23, 1.989], [10.716, 2.765, 12.447], [0.632, 14.106, 1.551], [14.035, 3.641, 9.43], [11.154, 5.484, 0.717], [4.746, 10.813, 4.597], [10.114, 8.359, 7.206], [4.361, 12.622, 8.222], [4.825, 6.483, 3.779], [5.6, 13.192, 12.413], [11.303, 1.079, 3.447], [5.16, 5.349, 11.915], [6.458, 2.311, 2.998], [13.28, 6.916, 2.07], [5.81, 9.116, 9.226], [4.374, 2.399, 9.45], [8.0, 1.562, 8.324], [3.671, 6.921, 7.281], [14.001, 6.617, 5.823], [12.106, 12.452, 8.22], [9.233, 8.56, 11.369]], "Se": [[8.206, 6.483, 12.633], [12.372, 7.958, 4.287], [8.08, 13.642, 13.051], [0.127, 1.972, 11.404], [12.255, 0.571, 0.965], [11.392, 4.69, 10.787], [5.918, 13.298, 4.822], [9.303, 2.636, 6.379], [3.144, 1.653, 4.352], [8.801, 7.196, 9.121], [12.788, 7.61, 8.024], [8.439, 9.861, 0.024], [3.692, 7.43, 11.247], [10.826, 0.821, 10.67], [1.351, 2.173, 0.906], [13.672, 1.475, 4.392], [8.168, 2.925, 11.839], [1.746, 7.003, 0.085], [13.457, 4.366, 13.94], [2.387, 13.982, 9.369], [8.273, 2.372, 1.067], [3.579, 10.303, 13.914], [11.849, 7.526, 13.29], [5.788, 7.664, 5.954], [5.51, 7.335, 0.539], [3.149, 8.665, 3.091], [8.879, 6.957, 2.031], [3.728, 10.664, 9.779], [3.989, 14.013, 1.618], [13.22, 1.306, 8.085], [11.685, 11.583, 13.726], [3.203, 5.219, 5.378], [11.01, 3.647, 3.187], [2.827, 4.103, 12.403], [5.632, 4.695, 9.444], [4.635, 3.554, 1.562], [0.77, 13.288, 13.436], [5.529, 1.727, 7.226], [0.228, 6.391, 10.907], [2.071, 8.9, 6.397], [0.353, 9.866, 12.208], [7.247, 4.633, 3.85], [9.178, 12.935, 1.783], [8.92, 13.672, 7.369], [9.637, 6.356, 5.568], [8.981, 9.882, 4.206], [13.564, 12.703, 10.387], [13.838, 11.215, 6.733], [0.265, 4.931, 3.271], [7.075, 10.744, 7.643], [12.67, 4.439, 6.417], [5.167, 1.395, 13.081], [12.318, 11.968, 3.276], [0.314, 10.244, 1.383], [5.921, 10.846, 2.25], [6.005, 13.843, 9.916], [2.158, 3.287, 8.054], [10.723, 10.569, 9.323], [6.944, 9.93, 11.414], [2.493, 12.211, 4.513]], "Si": [[12.809, 5.745, 12.313], [1.581, 9.258, 14.045], [13.018, 3.681, 4.325], [13.97, 11.329, 13.808], [7.417, 1.495, 13.442], [2.084, 6.222, 12.283], [11.391, 12.757, 1.336], [13.054, 0.563, 10.297], [3.26, 1.836, 2.053], [7.731, 7.71, 0.173], [4.551, 9.279, 1.397], [3.928, 13.843, 3.935]]}}, "structure_relaxed_by_dft": {"cubic_cell_side_angstrom": 14.311, "positions_angstrom": {"Sb": [[8.463, 12.161, 9.326], [9.877, 12.109, 4.344], [0.838, 0.149, 7.062], [0.358, 9.164, 8.428], [7.831, 4.975, 6.286], [10.358, 9.262, 1.908], [10.798, 2.852, 12.584], [0.516, 14.109, 1.584], [14.302, 3.715, 9.409], [11.101, 5.564, 0.687], [4.666, 10.723, 4.61], [10.48, 8.316, 7.3], [4.39, 12.885, 8.141], [4.883, 6.411, 3.746], [5.678, 13.136, 12.408], [10.97, 1.134, 3.318], [5.341, 5.25, 12.064], [6.442, 2.416, 3.14], [12.777, 7.511, 2.105], [5.707, 9.313, 8.888], [4.123, 2.486, 9.464], [7.888, 1.693, 8.23], [3.997, 6.706, 7.372], [0.05, 6.138, 5.754], [12.8, 12.713, 7.631], [9.158, 8.749, 11.098]], "Se": [[8.007, 6.584, 12.422], [12.697, 7.831, 4.683], [8.148, 13.599, 13.083], [0.34, 1.95, 11.384], [12.081, 0.536, 0.938], [11.393, 4.702, 10.836], [5.835, 13.319, 4.745], [8.988, 2.611, 6.075], [3.032, 1.638, 4.442], [8.798, 7.216, 8.967], [12.796, 7.275, 8.363], [8.103, 10.057, 13.974], [3.856, 7.339, 11.352], [11.003, 0.684, 11.097], [1.208, 2.225, 1.021], [13.33, 1.213, 4.445], [8.223, 2.865, 11.915], [1.648, 7.066, 0.169], [13.427, 4.42, 13.994], [2.287, 14.128, 9.185], [8.245, 2.368, 1.177], [3.635, 10.32, 13.873], [11.76, 7.537, 13.249], [5.901, 7.718, 5.806], [5.466, 7.317, 0.577], [3.136, 8.724, 3.098], [8.83, 7.161, 1.73], [3.682, 10.832, 9.583], [3.622, 13.919, 1.677], [13.128, 1.53, 8.201], [11.648, 11.509, 13.699], [3.527, 5.005, 5.436], [11.087, 3.696, 3.167], [2.856, 4.087, 12.603], [5.854, 4.513, 9.613], [4.58, 3.475, 1.604], [0.648, 13.396, 13.401], [5.377, 1.751, 7.259], [0.353, 6.434, 11.004], [2.161, 8.514, 6.617], [0.378, 9.929, 12.194], [7.331, 4.8, 3.674], [9.093, 12.776, 1.883], [9.101, 13.856, 7.415], [9.843, 6.332, 5.551], [9.398, 9.618, 4.353], [13.516, 12.652, 10.141], [13.654, 10.543, 6.52], [0.407, 4.687, 3.499], [7.032, 11.0, 7.426], [12.613, 4.298, 6.457], [5.2, 1.302, 13.233], [12.309, 11.942, 3.242], [0.421, 10.388, 1.379], [5.932, 10.825, 2.316], [5.908, 14.067, 9.978], [2.225, 3.741, 8.085], [10.547, 10.639, 9.247], [6.793, 9.946, 11.145], [2.374, 12.198, 4.73]], "Si": [[12.845, 5.77, 12.31], [1.617, 9.3, 14.031], [13.05, 3.5, 4.397], [13.943, 11.387, 13.777], [7.453, 1.443, 13.508], [2.191, 6.209, 12.399], [11.285, 12.681, 1.326], [13.137, 0.593, 10.353], [3.12, 1.824, 2.159], [7.598, 7.926, 14.222], [4.561, 9.274, 1.391], [3.782, 13.812, 4.017]]}}, "run_times": ["melt and quench on a learned NEP in LAMMPS, and an anneal on PET-MAD-S 1.6, 6 runs (98 to 102 atoms): 1,362 to 1,410 s each on 4 vCPUs (AMD EPYC).", "r²SCAN+rVV10 relaxation in VASP, 6 runs (98 to 102 atoms): 622 to 2,090 s each on 16 vCPUs (AMD EPYC, Intel Xeon).", "r²SCAN response to a field in VASP, 4 runs (98 to 102 atoms): 1,742 to 5,127 s each on 16 vCPUs (AMD EPYC, Intel Xeon).", "r²SCAN+rVV10 force constants in VASP, 4 runs (98 to 102 atoms): 689 to 1,058 s each on 16 vCPUs (AMD EPYC).", "r²SCAN+rVV10 elastic constants in VASP, 6 runs (98 to 102 atoms): 634 to 1,740 s each on 16 vCPUs (AMD EPYC, Intel Xeon).", "HSE06 levels in VASP, 4 runs (98 to 102 atoms): 146 to 321 s each on 16 vCPUs (AMD EPYC).", "r²SCAN optical spectrum in VASP, 4 runs (98 to 102 atoms): 624 to 1,029 s each on 16 vCPUs (AMD EPYC)."]}